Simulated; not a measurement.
{"formula": "ZnCoSnF6", "space_group": "P312", "property": "band gap", "method": {"name": "HSE06, without phonons or spin–orbit coupling, but for the values that name the coupling", "program": "dft", "known_error": "In our tests on 44 magnetic insulators of 3d metals, HSE06 missed the measured gap, mostly an edge of absorption, by 0.7 eV on average, and was usually too wide."}, "notes": ["Whether the gap is direct is judged in the zone of the magnetic cell, which is twice as large as the crystal's primitive cell and folds its bands.", "Excitations within a partly filled d shell can absorb light far below this gap.", "That is with the moments along c, and is only an estimate, since a magnet's band edges may be other states in the two methods.", "The remaining notes are on the crystal's structure and ground state.", "r²SCAN+U can choose the wrong magnetic order, or give one to a crystal that really has none."], "caution": "The crystal's structure or ground state is in some doubt; see the notes after the results.", "structure": {"cell": {"a": 5.366, "c": 5.081}, "sites": [["Zn", "1a", 0, 0, 0], ["Co", "1c", "1/3", "2/3", 0], ["Sn", "1f", "2/3", "1/3", 0.5], ["F", "6l", 0.0252, 0.3317, 0.7851]], "relaxed_in": "r²SCAN+U (U = 2.3 eV on Co)", "starting_structure": "a calculated one from the Alexandria database"}, "values": {"band_gap_eV": 4.54, "gap_type": "indirect", "least_direct_gap_eV": 4.7, "band_gap_with_spin_orbit_eV": 4.52, "sizes_of_the_largest_moments_within_atomic_spheres_μB": {"Co": 2.66}}, "ground_state": {"method": "r²SCAN+U", "program": "dft", "energy_above_hull_meV_per_atom": 54, "band_gap_eV": 3.46, "band_gap_with_spin_orbit_eV": 3.44, "magnetic_order": "antiferromagnetic", "kind_of_order_is_decided_in_this_method": false}, "notes_on_the_results": {"notes": ["The gap with spin–orbit coupling is HSE06's, less the 0.02 eV that the coupling takes from the gap in r²SCAN+U on this structure.", "The remaining notes are on the crystal's structure and ground state.", "The magnetic order is undecided, since the lowest states are too close to rank with confidence.", "The gap depends on the order: in r²SCAN+U and on the same k-points, another state, with a net moment of 3.0 μB per formula unit, has a gap that is 0.09 eV narrower."]}, "run_times": {"this_property": ["HSE06 single point with band energies (18 atoms, 24 k-points, bands at 4 k-points, spin-polarised): 96 s on 16 vCPUs (AMD EPYC)."]}}